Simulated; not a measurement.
{"step": "Si2H6* → SiH3SiH2* + H*", "covered_by": "CH3O*, 12 in the cell, or 7.8 a nm²", "face": "NbSi₂(10-12)", "about": "Part of a network of reactions for the thermal atomic layer deposition of NbSi2 on itself. The slab was cut from the crystal at rev-vdW-DF2's lattice (a = 4.810, c = 6.607 Å), and is 7.6 Å thick, with its lowest 52% of atoms held and Si outermost. In rev-vdW-DF2 it had the lowest surface energy, by only 1 to 3%, of 24 endings of 6 low-index faces that aren't polar, each in its smallest cell, at chemical potentials midway between those of the film's equilibria with its two neighbouring solids. In rev-vdW-DF2's tests of this slab with Cl, CO and an adatom, a finer k-mesh than the energies' moved an energy of adsorption by up to 0.006 eV (0.5%), a wider cell (where the site was the same) by 0.01 eV (1.0%), and more held layers by 0.03 eV (2.5%), where the percentages are of those energies' mean size.", "method": "Plane-wave PAW DFT in our DFT code. rev-vdW-DF2 made the structures and vibrations, from starts that learned potentials proposed, and r²SCAN+rVV10, optB88-vdW and RPBE are single points on those structures. optB88-vdW is close kin to rev-vdW-DF2, so their agreement shows little. RPBE has no dispersion, so it binds large fragments too weakly, to the slab and to each other. A star marks what is adsorbed. Energies are electronic, with no zero-point energy unless they say so. PET-MAD ran with D3 dispersion. The slab is Nb27Si60, with its lowest 45 atoms held, in a cell of 1.53 nm² by 25 Å, with a dipole correction. Its k-mesh is 2×2 shifted for structures and 3×3 shifted for energies, which are extrapolated from a Gaussian smearing of 0.2 eV. Each energy had a search for lower electronic states. rev-vdW-DF2's also tested for a magnet, and the other methods have spin only where it found one. In a bond or a structure the slab's atoms are marked (s) and the layer's (l), and z is from the slab's highest atom under the layer alone. Atoms count as bonded within 1.22 times the sum of their covalent radii plus 0.1 Å, and hollows of different stacking aren't told apart. Wavenumbers are with the slab held still, so by the reduced mass the stretch of a bond to one of its atoms is too low, by up to about half where that atom is much the lighter. The layer is held still too, so the stretch of a heavy atom's bond to one of its light atoms can be several times too low. The layer's copies are spectators, and whatever the equation names is added to them. Every structure has that same count, which stay whole on the slab but are arranged anew, and its energy is taken against the layer alone, as its own search arranged it, which needn't be the lowest way. What is added can squeeze the spectators into the rest of a small cell, which can cost more than on a wide face at this coverage. Only a metal atom that is added, bare or in a complex, may bond to spectators, and not if one of its ligands is their like. Any other bond to one counts as another species, and so as another step. Whether such a layer would form, or last at a process's temperature, isn't tested here. Each reactant and product is at its lowest found, in a cell of its own with the whole layer. But Si2H6* was sought by landing the free molecule, so a lower form may lie behind a barrier. A path may pass through such a form, and the values still count from the given one.", "the_layer_alone_in_rev-vdW-DF2": {"copies_by_their_bonds": {"O to 1 Nb and 1 Si": 9, "O to 1 Si": 3}, "it_rebuilds_the_face": "It moves atoms of the slab by up to about 1.1 Å."}, "search": "The learned potential PET-MAD began 18 scans and 40 guesses with the bonds half made, tried tops in 96 further arrangements of the spectators, and refined the lowest. DFT tried 4 of its lowest paths, and a lower one may exist. Moves between sites, of the spectators too, are taken to be faster than the step.", "known_errors": ["Against 15 barriers of small molecules on Ru, Rh, Ir and NiAl, derived from measurements (three are those of functionals that match molecular beams, one of them RPBE), the mean absolute error was 0.41 eV (46% of the mean size) in rev-vdW-DF2, 0.50 (55%) in r²SCAN+rVV10, 0.35 (39%) in optB88-vdW and 0.16 (18%) in RPBE. On average rev-vdW-DF2 put the 7 from the gas 0.56 eV (77%) too low, the 5 splittings on the surface 0.29 eV (31%) too low and the 3 recombinations 0.28 eV (22%) too high. In rev-vdW-DF2, 29 differences between them of over 0.2 eV (0.87 on average) were 58% off, and 86% had the right sign. So rev-vdW-DF2 missed our pass mark (0.2 eV and 25%, with differences under 50% off and 85% right in sign). RPBE met it. Trends between faces are barely tested. No measured case had a halogen, a precursor or a large ligand, or was on Mo or a silicide.", "That check is of clean faces. Among spectators only two values were checked, water's binding among O on Ru and CO's barrier to burning among O on Rh (with 0.44 of a layer, against the measured 0.5), and the mean absolute error was 0.18 eV (20% of the mean size) in rev-vdW-DF2, 0.33 (37%) in r²SCAN+rVV10, 0.18 (21%) in optB88-vdW and 0.27 (30%) in RPBE. These are too few for a pass.", "A lower arrangement may exist. A fragment that is no step's reactant has seldom had such a start.", "Of 161 random states and tops on covered faces, a search twice as long from another seed found one lower by over 0.1 eV for 29 (18%), by 1.12 eV at most, and only a higher one for 25. It found one for 1 of the 2 that had none.", "In 14 random cases with no spin in the narrower cells, VASP's r²SCAN+rVV10 gave the saddles' heights over their two ends within 0.008 eV of this program's on average (1.0% of their mean size), and 0.04 eV at worst."], "outcome": "On the lowest proposed path DFT found no saddle, and its start relaxed straight to the products. The top is no stationary point: DFT relaxed it with its reacting coordinates held where PET-MAD's path was highest, and with springs on any other bond within the adsorbate that was about to part.", "top_above_the_reactants_eV": {"covered": {"rev-vdW-DF2": 1.14, "r²SCAN+rVV10": 1.13, "optB88-vdW": 1.31, "RPBE": 2.06, "range": "0.93 eV, 66% of their mean size (0.18 eV without RPBE)"}, "clean": {"rev-vdW-DF2": 0.0, "r²SCAN+rVV10": 0.0, "optB88-vdW": 0.01, "RPBE": 0.01}}, "top_above_the_free_molecule_eV": {"covered": {"rev-vdW-DF2": 0.85, "r²SCAN+rVV10": 0.86, "optB88-vdW": 0.91, "RPBE": 2.21, "range": "1.36 eV, 113% of their mean size (0.06 eV without RPBE)", "signs": "agree"}, "clean": {"rev-vdW-DF2": -0.98, "r²SCAN+rVV10": -1.0, "optB88-vdW": -0.81, "RPBE": -0.13}}, "top_above_the_products_eV": {"covered": {"rev-vdW-DF2": 0.42, "r²SCAN+rVV10": 0.44, "optB88-vdW": 0.54, "RPBE": 0.34, "range": "0.20 eV, 46% of their mean size (0.12 eV without RPBE)"}, "clean": {"rev-vdW-DF2": 1.02, "r²SCAN+rVV10": 1.2, "optB88-vdW": 0.78, "RPBE": 0.79}}, "reaction_energy_eV": {"covered": {"rev-vdW-DF2": 0.71, "r²SCAN+rVV10": 0.69, "optB88-vdW": 0.77, "RPBE": 1.72, "range": "1.03 eV, 106% of their mean size (0.08 eV without RPBE)", "signs": "agree"}, "clean": {"rev-vdW-DF2": -1.02, "r²SCAN+rVV10": -1.2, "optB88-vdW": -0.77, "RPBE": -0.79}}, "rates": {"about": "By transition-state theory, at kT/h over the highest in free energy of the top and the two sides, with no tunnelling, diffusion or count of equivalent paths. Where two fragments meet, a constant is per site, and is to be multiplied by both coverages. The adsorbate's atoms vibrate harmonically on a rigid slab, with imaginary modes and those under 50 cm⁻¹ raised to that, which understates the entropy of what is loosely bound. They leave out the layer's own vibrations and the entropy of its arrangements.", "°C": [200, 300, 400], "forward": {"rev-vdW-DF2_zero_point_change_to_the_top_eV": -0.01, "rev-vdW-DF2_prefactor_over_the_top_at_300_°C_per_s": "6.5e+09", "log10_rate_constant_per_s": {"rev-vdW-DF2": [-2.1, -0.1, 1.3], "r²SCAN+rVV10": [-2.1, -0.1, 1.3], "optB88-vdW": [-4.0, -1.7, 0.0], "RPBE": [-12.0, -8.3, -5.6], "range": [9.9, 8.2, 6.9], "range_without_RPBE": [1.9, 1.6, 1.3]}}, "backward": {"rev-vdW-DF2_zero_point_change_to_the_top_eV": -0.01, "rev-vdW-DF2_prefactor_over_the_top_at_300_°C_per_s": "1.7e+12", "log10_rate_constant_per_s": {"rev-vdW-DF2": [7.8, 8.6, 9.2], "r²SCAN+rVV10": [7.6, 8.4, 9.0], "optB88-vdW": [6.6, 7.6, 8.3], "RPBE": [8.7, 9.3, 9.8], "range": [2.1, 1.7, 1.5], "range_without_RPBE": [1.2, 1.0, 0.9]}}, "from_the_gas": {"about": "Of an ideal gas that is trapped at every collision, and then either leaves or takes this step, on 15 sites a nm². It assumes a free way to where the path begins, which may be a ready hole in the layer, so the real chance may be orders of magnitude lower.", "collisions_per_site_and_s_at_10_Pa": [10000.0, 9300.0, 8600.0], "log10_chance_per_collision_if_the_way_in_is_free": {"rev-vdW-DF2": [-14.6, -12.8, -11.6], "r²SCAN+rVV10": [-14.6, -12.9, -11.6], "optB88-vdW": [-15.2, -13.4, -12.1], "RPBE": [-28.9, -24.7, -21.7], "range": [14.3, 11.9, 10.1], "range_without_RPBE": [0.6, 0.6, 0.5]}}}, "in_rev-vdW-DF2": {"apart": {"Si2H6*": "it lies clear of the slab", "H*": "H to 1 Nb and 1 Si", "SiH3SiH2*": "Si to 1 Nb and 1 Si"}, "along_the_path": {"top": {"eV_against_the_top_on_the_structures_mesh": 0.0, "parting_Si5–H8_Å": 1.97, "bonded": "Si to 2 Nb and 1 Si; H to 1 Nb (×2)"}, "after": {"eV_against_the_top_on_the_structures_mesh": -0.21, "parting_Si5–H8_Å": 2.69, "bonded": "Si to 2 Nb and 1 Si; H to 1 Nb; H to 1 Nb and 1 Si"}}, "at_the_top": {"bonds_to_the_slab_Å": {"Si5–Nb(s)": [2.55, 2.93], "Si5–Si(s)": [2.62], "H7–Nb(s)": [1.95], "H8–Nb(s)": [1.84]}, "own_bonds_Å": {"Si1–H2": 1.49, "Si1–H3": 1.5, "Si1–H4": 1.5, "Si1–Si5": 2.38, "Si5–H6": 1.51, "Si5–H7": 1.6}, "bader_charge_e": -0.56, "bader_charges_e": {"Si1": 1.87, "H2": -0.66, "H3": -0.66, "H4": -0.65, "Si5": 1.14, "H6": -0.65, "H7": -0.58, "H8": -0.37}, "work_function_eV": {"the_layer_alone": 2.75, "with_it": 3.28}, "wavenumbers_cm-1": "92 145 158 183 215 244 250 431 488 533 541 580 786 830 868 909 948 1251 1605 1640 2104 2112 2120 2144", "to_the_nearest_spectators_Å": ["H6–H(l) 1.76", "H2–H(l) 1.91", "Si5–H(l) 2.78"], "structure_Å": "Si1 0.00 0.00 2.89; H2 -1.41 -0.29 3.30; H3 0.34 1.25 3.64; H4 0.86 -1.07 3.49; Si5 0.87 0.27 0.69; H6 2.05 0.74 1.51; H7 1.42 -1.23 0.56; H8 0.44 2.07 0.03; Nb(s) 0.72 1.32 -1.63; Nb(s) 2.15 -1.56 -1.22; Si(s) 3.07 0.77 -0.65; H(l) 3.08 1.90 2.33; H(l) -2.82 -0.17 2.02; H(l) 1.18 2.55 2.26"}}, "notes": ["Si2H6* is bound differently on the clean face (Si to 2 Nb and 1 Si; H to 1 Nb (×2)), so the two faces' values are of unlike states.", "In RPBE the reactant lies above the free molecule at this structure, so barriers and rates from that state mean little there."], "doubts": ["Some of these results are doubtful; see the notes after them."], "notes_on_the_results": {"doubts": ["Si2H6*, with the layer, moves an atom of the slab by about 1.07 Å, so it doesn't simply lie on the face as that was cut.", "In rev-vdW-DF2 2 of 5 starts of Si2H6* didn't stay as they were. The lowest of those became SiH3SiH2* + H*, 1.26 eV above the given state, which may be short-lived.", "On PET-MAD 33 of 112 starts of Si2H6* broke up, so it may split where it reaches the slab, as most of those starts put it in a ready hole in the layer. Its state is only the lowest that stayed whole.", "In rev-vdW-DF2 2 of 4 starts of Si2H6* on the clean face didn't stay as they were. The lowest of those became SiH3SiH2* + H*, 0.05 eV above the given state, which may be short-lived.", "On PET-MAD 15 of 40 starts of Si2H6* on the clean face broke up, so it may split as it lands. Its state is only the lowest that stayed whole.", "H*, with the layer, moves an atom of the slab by about 1.09 Å, so it doesn't simply lie on the face as that was cut.", "SiH3SiH2*, with the layer, moves an atom of the slab by about 1.11 Å, so it doesn't simply lie on the face as that was cut.", "In rev-vdW-DF2 1 of 6 starts of SiH3SiH2* didn't stay as they were. The lowest of those became SiH2SiH2* + H*, 1.10 eV above the given state, which may be short-lived.", "In rev-vdW-DF2 1 of 6 starts of SiH3SiH2* on the clean face didn't stay as they were. The lowest of those became SiH2SiH2* + H*, 0.20 eV above the given state, which may be short-lived.", "The top, with the layer, moves an atom of the slab by about 1.14 Å, so it doesn't simply lie on the face as that was cut."]}, "run_times": ["a search for a fragment's layers with the learned potential PET-MAD (197 atoms): 9,747 s on 16 vCPUs (AMD EPYC).", "anneals by molecular dynamics, and relaxations with a learned potential, and not DFT (147 atoms): 68 s on one shared H100.", "relaxations with a learned potential, and not DFT (147 atoms): 2 s on one shared H100.", "rev-vdW-DF2 relaxation of a slab in our DFT code, 4 runs (147 atoms): 166 to 349 s each on 16 vCPUs (AMD EPYC).", "rev-vdW-DF2 single point on a slab in our DFT code, with a search for lower electronic states, 3 runs (147 to 155 atoms): 52 to 472 s each on 16 vCPUs (AMD EPYC, Intel Xeon).", "a search for a fragment's poses with the learned potential PET-MAD (95 atoms): 325 s on 16 vCPUs (AMD EPYC).", "a search for a step's saddles with the learned potential PET-MAD, 2 runs (95 to 155 atoms): 1,016 to 3,396 s each on 16 vCPUs (AMD EPYC, Intel Xeon).", "a search for a fragment's poses among spectators with the learned potential PET-MAD (155 atoms): 2,966 s on 16 vCPUs (AMD EPYC).", "rev-vdW-DF2 search for a saddle and its ends in our DFT code, with the learned potential PET-MAD choosing the steps (155 atoms): 1,688 s on 16 vCPUs (AMD EPYC).", "r²SCAN+rVV10 single point on a slab in our DFT code, with a search for lower electronic states, 2 runs (147 to 155 atoms): 360 to 590 s each on 16 vCPUs (AMD EPYC, Intel Xeon).", "optB88-vdW single point on a slab in our DFT code, with a search for lower electronic states, 2 runs (147 to 155 atoms): 59 to 86 s each on 16 vCPUs (AMD EPYC).", "RPBE single point on a slab in our DFT code, with a search for lower electronic states, 2 runs (147 to 155 atoms): 70 to 74 s each on 16 vCPUs (AMD EPYC, Intel Xeon).", "rev-vdW-DF2 force constants of an adsorbate by finite differences in our DFT code, 2 runs (155 atoms): 503 to 880 s each on 16 vCPUs (Intel Xeon)."]}